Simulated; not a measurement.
{"formula": "TlCu2OsCl8", "space_group": "P-1", "property": "Mössbauer parameters", "of": {"nucleus": "189Os"}, "method": {"name": "r²SCAN+rVV10", "program": "dft", "known_error": "These runs use the DFT code's usual PAW data, as the ground state did."}, "notes": ["The parameters are for atoms at rest. Velocities are for the γ ray of 36.2 keV. They are calculated without the U, on the structure and in the magnetic order that r²SCAN+U+rVV10 gave. The coupling is eQVzz, for the ground level's tabulated quadrupole moment Q of +860 mb (Stone, IAEA, INDC(NDS)-0833, 2021).", "The hyperfine field rests on the calculated magnetic order, leaves out its orbital and dipolar parts, which can be as large, and isn't given as a value. It has hardly been tested at this nucleus, and may be several times off.", "The isomer shift is against a source of ¹⁸⁹Ir, from the density at the nucleus by a straight line that is fitted to the measured shifts of 5 sites. So few sites, none of them in an alloy, make the known error itself unsure, and three of them are complex ions, which we calculated in salts of our own choice. We haven't compared this nucleus's calculated couplings with measured ones.", "Spin–orbit coupling is left out, which can move the gradients at and beside Tl and Os. In our tests it moved some heavy elements' by next to nothing, and Bi's in Bi₂Se₃ by over half.", "The gradients are those of the magnetic state, whose order, uneven filling of the orbitals or slight distortion can give a site a gradient or an asymmetry that the structure's symmetry forbids.", "The gradient at Os depends on how its open d shell is filled, which spin–orbit coupling, left out here, can change. In our tests on four salts of Fe with nearly degenerate d orbitals, the splittings were mostly 1.6 to 3 times too large.", "The remaining notes are on the crystal's structure and ground state.", "The magnetic orders were compared without spin–orbit coupling, which is strong on Os, and can change which is lowest.", "r²SCAN+U+rVV10 can choose the wrong magnetic order, or give one to a crystal that really has none."], "caution": "The crystal's structure or ground state is in some doubt; see the notes after the results.", "values": {"sites": {"Os": {"isomer_shift_mm_per_s": 0.91, "quadrupole_coupling_mm_per_s": 13.47, "Vzz_1e21_V_per_m2": 18.9, "asymmetry": 0.17, "Vzz_axis": "at 39° to its shortest bond (to Cl)", "contact_hyperfine_field_T": null}}}, "structure": {"cell": {"a": 5.922, "b": 6.466, "c": 8.047, "alpha": 72.69, "beta": 80.7, "gamma": 85.3}, "sites": [["Tl", "1a", 0, 0, 0], ["Cu", "2i", 0.4741, 0.5241, 0.8115], ["Os", "1g", 0, 0.5, 0.5], ["Cl", "2i", 0.076, 0.5149, 0.7747], ["Cl", "2i", 0.1642, 0.8291, 0.3698], ["Cl", "2i", 0.3501, 0.3135, 0.4619], ["Cl", "2i", 0.5101, 0.7729, 0.9579]], "relaxed_in": "r²SCAN+U+rVV10 (U = 3 eV on Cu)", "starting_structure": "a calculated one from the Alexandria database"}, "ground_state": {"method": "r²SCAN+U+rVV10", "program": "dft", "energy_above_hull_meV_per_atom": 40, "magnetic_order": "antiferromagnetic"}, "notes_on_the_results": {"notes": ["At Os the calculation gives a contact hyperfine field of size 51.7 T.", "By Löwdin's projections in the DFT code, Os's d orbitals hold 6.39 electrons, and dxy + dx²−y² − (dxz + dyz)/2 − dz² is +0.38, with z along the axis of Vzz. These counts move charge from anions to cations, so they compare only between sites with like neighbours, and to about 0.03 electron. A positive imbalance makes Vzz more positive, but uneven p orbitals, which aren't counted, often outweigh it.", "The remaining notes are on the crystal's structure and ground state.", "The electrons with a U may settle in several states, and this is the lowest that a search found in this cell.", "The crystal comes out as a metal with its U, which suits insulators: a U favours moments, and an order of charges or orbitals that would open a gap can be missed.", "Spin–orbit coupling takes the ground state's density of states at the Fermi level from 0.18 to 0.22 per eV per atom."]}, "run_times": {"this_property": ["r²SCAN+rVV10 single point with electric field gradients (24 atoms, 336 k-points, spin-polarised): 7.1 min on 16 vCPUs (Intel Xeon).", "r²SCAN+rVV10 single point with electric field gradients on a coarser k-mesh as a check (24 atoms, 168 k-points, spin-polarised): 2.2 min on 16 vCPUs (Intel Xeon).", "r²SCAN+rVV10 single point, 3 runs (24 atoms, spin-polarised): from 74 s (24 k-points) to 5.6 min (168 k-points) on 16 vCPUs (Intel Xeon), summing to 12 min.", "Together these used 5.7 vCPU-hours."]}}